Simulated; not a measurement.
{"formula": "FrLiMgS2", "space_group": "I-4m2", "property": "electric field gradients and quadrupole couplings", "method": {"name": "r²SCAN+rVV10", "program": "dft", "known_error": "In our tests on 74 crystals, 83 quadrupole couplings of various elements lay typically 10% from the measured ones, and within 25% four times in five, though small ones can be far off."}, "notes": ["The gradients are for atoms at rest. Vzz is the tensor's principal value of largest size. A coupling is the size of eQVzz/h, for the isotope's tabulated quadrupole moment Q (Stone, IAEA, INDC(NDS)-0833, 2021).", "We haven't compared a gradient at Fr with measurement, so the known error doesn't cover it.", "The values leave out spin–orbit coupling.", "The remaining notes are on the crystal's structure and ground state.", "Nearly all the compounds of Fr from which the hull is built are copies of like elements' compounds, so a missing competing phase is likelier than usual.", "The gap in r²SCAN+rVV10 is typically 20 to 30% too narrow, by our tests."], "values": {"sites": {"Fr": {"Vzz_1e21_V_per_m2": -6.39, "asymmetry": 0.0}, "Li": {"Vzz_1e21_V_per_m2": 0.011, "asymmetry": 0.0, "isotope": "7Li", "quadrupole_coupling_size_MHz": 0.01, "highest_NQR_line_MHz": 0.005}, "Mg": {"Vzz_1e21_V_per_m2": 1.02, "asymmetry": 0.0, "Vzz_axis": "along c", "isotope": "25Mg", "quadrupole_coupling_size_MHz": 4.91, "highest_NQR_line_MHz": 1.47}, "S": {"Vzz_1e21_V_per_m2": 2.6, "asymmetry": 0.58, "isotope": "33S", "quadrupole_coupling_size_MHz": 4.36, "highest_NQR_line_MHz": 2.3}}}, "structure": {"cell": {"a": 4.195, "c": 14.233}, "sites": [["Fr", "2a", 0, 0, 0], ["Li", "2c", 0, 0.5, 0.25], ["Mg", "2d", 0, 0.5, 0.75], ["S", "4e", 0, 0, 0.3402]], "relaxed_in": "r²SCAN+rVV10", "starting_structure": "a guess, made by putting other elements into another crystal's structure, with its cell estimated from like compounds, by learned potentials and a fit to DFT's volumes"}, "ground_state": {"method": "r²SCAN+rVV10", "program": "dft", "energy_above_hull_meV_per_atom": 0, "magnetic_order": "none"}, "run_times": {"this_property": ["r²SCAN+rVV10 single point with electric field gradients (5 atoms, 400 k-points): 7 s on 4 vCPUs (AMD EPYC)."]}}